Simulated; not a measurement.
{"formula": "Ti6Nb2Al", "space_group": "C2/m", "property": "relaxed structure and formation energy", "method": {"name": "r²SCAN", "program": "dft", "known_error": "On alloys and other crystals with few anions or none in our tests, it missed measured formation enthalpies by 0.05 eV per atom and volumes by 1.5% on average. Its competing phases and elements may have used any of our builds. Put on one zero, their energies agreed within 0.13 meV per atom in nine of ten, but about one magnetic run in fifty ended in another state."}, "notes": ["A learned potential took the relaxation's first steps, and DFT finished it. No distortion of lower symmetry was looked for, except any that an order of spins or orbitals brings, so the crystal may be unstable against one.", "The hull is built from a list of measured and predicted phases of these elements, in the same method. Most of those were relaxed by a learned potential and then loosely by DFT, which in a few left the potential's cell as it was.", "In our tests the cohesive energies of 22 transition metals missed by 0.4 eV per atom on average, and a compound carries its elements' errors in proportion.", "The states at the Fermi level are averaged over about 0.1 eV.", "A label such as Ti1 counts that element's sites, in the structure's order.", "The formation energy is relative to ω-Ti (lower in r²SCAN than its usual form), bcc Nb and fcc Al.", "Our list of phases has no other structure of this formula, so none was compared."], "values": {"formation_energy_eV_per_atom": -0.058, "energy_above_hull_meV_per_atom": 75, "cohesive_energy_eV_per_atom": 5.01, "band_gap_eV": 0.0, "states_at_fermi_level_per_eV_per_atom": 0.99, "unenhanced_sommerfeld_coefficient_mJ_per_K2_per_mol_of_atoms": 2.33, "density_g_per_cm3": 5.37, "volume_Å3_per_atom": 17.18, "magnetic_order": "none", "dimensions_of_bonding": 3, "is_polar": false, "nearest_neighbours_Å": {"Ti–Al": 2.82, "Ti–Nb": 2.82}, "neighbours": {"Ti1": "4 Nb (2 at 2.82 and 2 at 2.94 Å), 7 Ti at 2.85 to 3.14 Å and 1 Al at 2.96 Å [cuboctahedron]", "Ti2": "3 Nb (2 at 2.82 and 1 at 2.97 Å), 8 Ti (4 at 2.85, 3 at 2.97 and 1 at 3.14 Å) and 1 Al at 2.94 Å [cuboctahedron]", "Ti3": "2 Al at 2.82 Å, 8 Ti at 2.85 to 3.00 Å and 2 Nb at 2.95 Å [cuboctahedron]", "Nb": "9 Ti at 2.82 to 2.97 Å, 2 Al at 2.86 Å and 1 Nb at 3.14 Å [cuboctahedron]", "Al": "8 Ti (4 at 2.82, 2 at 2.94 and 2 at 2.96 Å) and 4 Nb at 2.86 Å [cuboctahedron]"}, "shortest_distances_of_other_pairs_Å": {"Al–Al": 3.86}, "lowest_mixture_of_other_formulas": [{"formula": "Ti2NbAl", "space_group": "Cmcm", "share_of_atoms": 0.444, "formation_energy_eV_per_atom": -0.3, "structure_is_from": "the Materials Project"}, {"formula": "Ti", "share_of_atoms": 0.444}, {"formula": "Nb", "share_of_atoms": 0.111}], "energy_above_that_mixture_meV_per_atom": 75}, "structure": {"cell": {"a": 12.451, "b": 3.855, "c": 6.814, "beta": 108.96}, "sites": [["Ti", "4i", 0.1071, 0, 0.6707], ["Ti", "4i", 0.2233, 0, 0.3248], ["Ti", "4i", 0.3352, 0, 0.0007], ["Nb", "4i", 0.4414, 0, 0.672], ["Al", "2a", 0, 0, 0]], "relaxed_in": "r²SCAN", "before_relaxation": {"source": "a calculated one from the Alexandria database", "space_group": "C2/m", "cell": {"a": 12.577, "b": 3.827, "c": 6.827, "beta": 109.42}, "sites": [["Ti", "4i", 0.1054, 0, 0.6693], ["Ti", "4i", 0.2248, 0, 0.325], ["Ti", "4i", 0.335, 0, 0.0019], ["Nb", "4i", 0.4406, 0, 0.6714], ["Al", "2a", 0, 0, 0]]}}, "notes_on_the_results": {"notes": ["No lower state came from starting with parallel or opposed spins."]}, "run_times": {"relaxation_and_ground_state": ["The learned potential PET-MAD, first guess at the structure, which DFT may not use (9 atoms): 13 s on 4 vCPUs (AMD EPYC).", "r²SCAN single point, 2 runs (9 atoms): 14 s (288 k-points, light settings) and 16 s (72 k-points, spin-polarised) on 4 vCPUs (AMD EPYC).", "r²SCAN single point, 16 runs: from 10 s (9 atoms, 288 k-points, spin-polarised, light settings) to 30 s (18 atoms, 144 k-points, spin-polarised, light settings) on 16 vCPUs (AMD EPYC), summing to 4.0 min.", "r²SCAN relaxation (9 atoms, 240 k-points, 8 steps): 14 s on 16 vCPUs (AMD EPYC).", "r²SCAN single point with band energies (9 atoms, 288 k-points, bands at 424 k-points): 12 s on 16 vCPUs (AMD EPYC).", "Together these used 74 vCPU-minutes."]}}